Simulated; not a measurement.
{"material": "amorphous Sb₃₇Se₅₁S₁₂", "family": "selector and phase-change alloys", "design": {"base": "Se", "second": "S", "second_percent": 12, "third": "Sb", "third_percent": 37, "fourth": null, "fourth_percent": 0}, "nominal_atomic_percent": {"S": 12.0, "Sb": 37.0, "Se": 51.0}, "method": "One cell of this glass. A learned potential (a NEP) made a melt of about 100 atoms at 1400 K. The DFT code then cooled it on r²SCAN+rVV10's own forces, from 1200 to 300 K at 14 K/ps under 0.3 GPa, at Γ, with large-core PAW datasets, a cutoff of 300 eV, a smearing of 0.15 eV, steps of 7 fs and a loose convergence of the electrons. It then relaxed the atoms and the volume at 0 K, with its usual datasets. One cell's values scatter about the glass's. The load was chosen to bring six trial glasses near their measured densities when a learned potential cooled them. So fast a quench leaves more disorder than a real glass has, and the composition may really crystallise or unmix. The DFT code calculated the cells in r²SCAN+rVV10 at Γ, without spin. A cell counts as relaxed if no force is over 0.15 eV/Å. A learned potential proposes how the ions follow a strain or a field, and directions in which it slides are pinned. That can leave one cell's modulus a fifth too high. The moduli are Voigt's averages, an upper bound. Neighbours are counted within 0.4 Å of the sum of their covalent radii but not across four-membered rings, and their means are over the atoms. The mean bond length averages each kind of bond's median. The formation energy is from the elements' crystals, in the same build and at the same cutoff but on their own k-meshes, with no correction. The electrons' responses are plain r²SCAN's. ε∞ and the Born charges are by perturbation theory, on a shifted 2×2×2 mesh. The spectrum is the DFT code's, of independent electrons on a 2×2×2 mesh, with the empty bands raised by HSE06's shift. Tauc's line is fitted where α is 100,000 to 400,000 per cm. The index is at 1550 nm, from that spectrum alone. The index leaves out the defects' absorption, below the Tauc gap or under 0.25 eV in r²SCAN. From that cut up to the foot of the range of Tauc's fit, or to 0.2 eV above the cut if that is higher, ε₂ is capped by a curve of Tauc's form, (1 − cut/E)², which is scaled to meet the spectrum there, so that ε₂ falls to zero with no step. That shape is a choice. The cut, and the share of ε₂ that the cap keeps, are the whole glass's. A nearly gapless cell's index can be a fifth from the others'. In plain r²SCAN this cell's gap is 1.24 eV at Γ, but 1.12 eV on the spectrum's mesh, so a gap at Γ overstates its band gap.", "check_against_measurements": "None of these values has been checked against measurements.", "atoms_in_the_cell": {"S": 12, "Sb": 36, "Se": 50}, "density_g_per_cm3": 4.878, "youngs_modulus_gpa": null, "mean_coordination": 2.51, "mean_bond_length_angstrom": 2.594, "formation_energy_ev_per_atom": -0.168, "static_dielectric_constant": 25.158, "refractive_index": 3.082, "tauc_gap_ev": 1.553, "bulk_modulus_gpa": null, "shear_modulus_gpa": null, "electronic_dielectric_constant": 9.56, "hse06_gap_between_levels_at_gamma_ev": 1.673, "failures": [], "structure_relaxed_by_dft": {"cubic_cell_side_angstrom": 14.369, "positions_angstrom": {"S": [[6.757, 10.78, 14.059], [13.231, 13.284, 12.498], [3.419, 11.721, 5.479], [7.46, 14.181, 1.108], [10.947, 6.106, 0.669], [10.923, 2.308, 7.172], [8.15, 2.233, 5.845], [5.35, 1.76, 7.91], [3.503, 9.54, 8.142], [6.863, 7.926, 11.925], [5.751, 1.849, 13.264], [0.167, 1.439, 14.323]], "Sb": [[8.367, 8.95, 13.577], [12.0, 7.569, 2.369], [12.339, 6.294, 12.989], [10.09, 7.82, 9.119], [5.606, 2.89, 10.095], [3.0, 9.085, 5.727], [12.571, 6.942, 6.216], [13.246, 10.062, 13.885], [3.231, 13.061, 8.73], [10.487, 3.683, 5.231], [8.612, 5.847, 2.664], [1.7, 12.621, 0.843], [2.693, 8.235, 12.332], [1.214, 12.899, 5.404], [6.755, 10.682, 9.967], [7.3, 1.296, 3.701], [9.9, 13.801, 8.958], [11.764, 11.014, 7.165], [5.064, 4.921, 2.986], [12.385, 0.088, 0.135], [6.154, 5.989, 13.318], [11.492, 11.503, 3.355], [13.373, 2.199, 7.089], [4.682, 1.075, 1.247], [10.984, 3.713, 10.193], [1.158, 4.657, 11.131], [1.446, 3.168, 2.652], [6.072, 3.596, 6.441], [8.225, 11.923, 1.286], [8.217, 1.533, 13.205], [1.82, 4.978, 5.899], [13.64, 0.98, 11.193], [4.427, 11.469, 3.191], [7.701, 12.048, 6.33], [5.237, 13.743, 11.847], [4.233, 6.279, 9.21]], "Se": [[5.191, 9.198, 4.32], [2.648, 14.128, 2.772], [1.218, 10.403, 12.753], [11.597, 1.75, 3.54], [4.025, 6.336, 6.266], [7.206, 3.931, 1.628], [4.455, 11.275, 10.989], [13.131, 0.577, 4.954], [4.511, 2.734, 4.422], [5.72, 9.256, 8.007], [4.245, 13.199, 14.206], [12.642, 0.074, 8.881], [7.455, 7.88, 1.458], [9.699, 0.526, 2.681], [8.082, 2.007, 10.598], [8.542, 8.744, 7.216], [13.357, 12.8, 1.959], [6.925, 12.992, 8.67], [2.661, 4.163, 8.992], [1.916, 0.379, 6.994], [10.097, 12.295, 13.788], [10.673, 9.69, 1.643], [4.669, 7.32, 0.685], [1.689, 5.682, 3.318], [6.604, 5.129, 9.075], [3.158, 0.44, 10.691], [2.413, 6.845, 0.112], [12.446, 8.732, 8.439], [10.702, 5.697, 7.716], [10.128, 5.574, 11.77], [11.796, 8.7, 12.22], [10.169, 9.42, 5.659], [3.284, 3.282, 0.777], [9.935, 13.415, 6.326], [13.074, 4.378, 5.142], [0.546, 11.055, 7.317], [0.621, 6.923, 7.118], [6.207, 13.635, 4.938], [13.451, 4.383, 9.485], [8.86, 13.51, 12.19], [6.936, 6.065, 4.598], [11.678, 2.292, 12.283], [2.368, 10.417, 2.008], [13.2, 10.064, 4.533], [10.461, 11.338, 9.495], [0.815, 7.193, 10.864], [4.16, 5.309, 11.855], [1.034, 11.895, 9.456], [14.088, 8.034, 0.928], [13.932, 3.397, 0.831]]}}, "notes_on_the_results": {"why_null": "Values of youngs_modulus_gpa, bulk_modulus_gpa and shear_modulus_gpa that aren't known to be sound are left out."}, "run_times": ["melt and quench on a learned NEP in LAMMPS, and an anneal on PET-MAD-S 1.6, of which only 4 hot melts are used here, 6 runs (98 to 102 atoms): 1,059 to 1,266 s each on 4 vCPUs (AMD EPYC).", "r²SCAN+rVV10 dynamics in the DFT code, for one of a quench's four stages, 16 runs (98 to 102 atoms): 229 to 456 s each on one H100.", "r²SCAN+rVV10 relaxation, 4 runs (98 to 102 atoms): 72 to 120 s each on 8 vCPUs (AMD EPYC).", "r²SCAN optical spectrum and HSE06 levels in the DFT code, 4 runs (98 to 102 atoms): 313 to 381 s each on 16 vCPUs (Intel Xeon).", "r²SCAN+rVV10 elastic constants in the DFT code, with the ions' moves proposed by the learned potential PET-MAD-S 1.6, 4 runs (98 to 102 atoms): 183 to 383 s each on 16 vCPUs (AMD EPYC, Intel Xeon).", "r²SCAN response to a field in the DFT code, 4 runs (98 to 102 atoms): 22 to 25 s each on one H100.", "r²SCAN+rVV10 force constants in the DFT code, along moves proposed by the learned potential PET-MAD-S 1.6, 4 runs (98 to 102 atoms): 139 to 387 s each on 16 vCPUs (AMD EPYC, Intel Xeon)."]}